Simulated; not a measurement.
{"step": "CH2N* → HCN* + H*", "face": "C54-TiSi₂(131)", "about": "Part of a network of reactions for the thermal atomic layer deposition of TiSi2 on itself. The slab was cut from the crystal at rev-vdW-DF2's lattice (a = 4.805, b = 8.267, c = 8.541 Å), and is 7.5 Å thick, with its lowest 50% of atoms held and Si and Ti outermost. In rev-vdW-DF2 its surface energy is 10% above that of the lowest face that was tried, (111), at chemical potentials midway between those of the film's equilibria with its two neighbouring solids. In rev-vdW-DF2's tests of this slab with Cl, CO and an adatom, a finer k-mesh than the energies' moved an energy of adsorption by up to 0.01 eV (0.8%), a wider cell (where the site was the same) by 0.008 eV (0.5%), and more held layers by 0.01 eV (0.7%), where the percentages are of those energies' mean size. By rev-vdW-DF2's static energies this ending would take up more Si even at the film's Si-poor limit, so a lone fragment here binds to a face that would probably be partly covered. The film is taken to be this form of the crystal, though it may grow in another, or be amorphous.", "method": "Plane-wave PAW DFT in our DFT code. rev-vdW-DF2 made the structures and vibrations, from starts that learned potentials proposed, and r²SCAN+rVV10, optB88-vdW and RPBE are single points on those structures. optB88-vdW is close kin to rev-vdW-DF2, so their agreement shows little, and RPBE has no dispersion, so it binds large fragments too weakly. A star marks what is adsorbed. Each fragment is alone in its cell on a clean face, where a film that grows is crowded and rough. Energies are electronic, with no zero-point energy unless they say so. The slab is Ti24Si48, with its lowest 36 atoms held, in a cell of 1.11 nm² by 22.5 Å, with a dipole correction. Its k-mesh is 2×2 shifted for structures and 3×3 shifted for energies, which are extrapolated from a Gaussian smearing of 0.2 eV. Each energy had a search for lower electronic states. rev-vdW-DF2's also tested for a magnet, and the other methods have spin only where it found one. Wavenumbers are with the slab held still, so by the reduced mass the stretch of a bond to one of its atoms is too low, by up to about half where that atom is much the lighter. Reactants and products are each at their lowest found, and apart, from runs that aren't among those timed here. Atoms count as bonded within 1.22 times the sum of their covalent radii plus 0.1 Å, and hollows of different stacking aren't told apart.", "search": "The learned potential PET-MAD began 18 scans and 40 guesses with the bonds half made, and refined the lowest, which it also tried at 24 other places. Another learned potential climbed from 32 copies of the lowest tops. DFT tried 2 of the lowest paths, and a lower one may exist. Moves between sites and conformers are taken to be faster than the step. One calculator jumped between all these structures, which is the likely cause of any warning on its trajectory's energy.", "known_errors": ["Against 15 barriers of small molecules on Ru, Rh, Ir and NiAl, derived from measurements (three are those of functionals that match molecular beams, one of them RPBE), the mean absolute error was 0.41 eV (46% of the mean size) in rev-vdW-DF2, 0.50 (55%) in r²SCAN+rVV10, 0.35 (39%) in optB88-vdW and 0.16 (18%) in RPBE. On average rev-vdW-DF2 put the 7 from the gas 0.56 eV (77%) too low, the 5 splittings on the surface 0.29 eV (31%) too low and the 3 recombinations 0.28 eV (22%) too high. In rev-vdW-DF2, 29 differences between them of over 0.2 eV (0.87 on average) were 58% off, and 86% had the right sign. So rev-vdW-DF2 missed our pass mark (0.2 eV and 25%, with differences under 50% off and 85% right in sign). RPBE met it. Trends between faces are barely tested. No measured case had a halogen, a precursor or a large ligand, or was on Mo or a silicide.", "A random 162 steps were searched again on PET-MAD alone, about three times as hard and from another seed. In rev-vdW-DF2 its top was over 0.1 eV lower (about 14% of a typical barrier) in 24, and that much higher in 11. Only 10 of the lower ones were converged saddles that lead to the products, and those were at most 0.5 eV lower.", "As a test of the program alone, VASP made r²SCAN+rVV10 single points on the same structures for 1099 steps of smaller fragments without spin. Its barriers differed from our DFT code's by a mean 0.004 eV (0.6% of their mean size), and by at most 0.03."], "outcome": "The top is a saddle that was converged on DFT's forces, with a negative curvature along its mode. DFT relaxations from its two sides gave the structures before and after it. Those could stop at 0.05 eV/Å, so either may be a shelf and no true minimum.", "top_above_the_reactants_eV": {"rev-vdW-DF2": 1.16, "r²SCAN+rVV10": 1.28, "optB88-vdW": 1.2, "RPBE": 1.25, "range": "0.12 eV, 10% of their mean size (0.12 eV without RPBE)"}, "reaction_energy_eV": {"rev-vdW-DF2": 0.72, "r²SCAN+rVV10": 0.83, "optB88-vdW": 0.68, "RPBE": 0.81, "range": "0.15 eV, 20% of their mean size (0.15 eV without RPBE)", "signs": "agree"}, "rates": {"about": "By transition-state theory, at kT/h over the highest in free energy of the top and the two sides, with no tunnelling, diffusion or count of equivalent paths. Where two fragments meet, a constant is per site, and is to be multiplied by both coverages. The adsorbate's atoms vibrate harmonically on a rigid slab, with imaginary modes and those under 50 cm⁻¹ raised to that, which understates the entropy of what is loosely bound.", "°C": [200, 300, 400], "forward": {"rev-vdW-DF2_zero_point_change_to_the_top_eV": -0.14, "rev-vdW-DF2_prefactor_over_the_top_at_300_°C_per_s": "5.7e+12", "log10_rate_constant_per_s": {"rev-vdW-DF2": [1.9, 3.8, 5.2], "r²SCAN+rVV10": [0.6, 2.7, 4.3], "optB88-vdW": [1.4, 3.4, 4.9], "RPBE": [0.9, 3.0, 4.5], "range": [1.3, 1.1, 0.9], "range_without_RPBE": [1.3, 1.1, 0.9]}}, "backward": {"rev-vdW-DF2_zero_point_change_to_the_top_eV": -0.01, "rev-vdW-DF2_prefactor_over_the_top_at_300_°C_per_s": "7.3e+12", "log10_rate_constant_per_s": {"rev-vdW-DF2": [8.3, 9.1, 9.7], "r²SCAN+rVV10": [8.1, 9.0, 9.6], "optB88-vdW": [7.4, 8.4, 9.1], "RPBE": [8.4, 9.2, 9.7], "range": [1.0, 0.8, 0.6], "range_without_RPBE": [0.9, 0.7, 0.6]}}}, "in_rev-vdW-DF2": {"apart": {"CH2N*": "C to 1 Ti; N to 1 Si and 2 Ti", "HCN*": "C to 1 Si and 1 Ti; N to 2 Ti", "H*": "H to 2 Ti"}, "along_the_path": {"before": {"eV_against_the_top_on_the_structures_mesh": -0.35, "parting_C1–H3_Å": 1.14, "bonded": "C to 1 Si and 1 Ti; N to 1 Si and 2 Ti"}, "top": {"eV_against_the_top_on_the_structures_mesh": 0.0, "parting_C1–H3_Å": 1.65, "bonded": "C to 1 Si and 1 Ti; H to 1 Ti; N to 2 Ti"}, "after": {"eV_against_the_top_on_the_structures_mesh": -0.29, "parting_C1–H3_Å": 2.58, "bonded": "C to 1 Si and 1 Ti; H to 1 Si and 1 Ti; N to 2 Ti"}}, "at_the_top": {"bonds_to_the_slab_Å": {"C1–Si(s)": [1.89], "C1–Ti(s)": [2.25], "H3–Ti(s)": [1.8], "N4–Ti(s)": [1.87, 2.17]}, "own_bonds_Å": {"C1–H2": 1.1, "C1–N4": 1.35}, "bader_charge_e": -1.74, "bader_charges_e": {"C1": -0.31, "H2": 0.07, "H3": -0.23, "N4": -1.28}, "work_function_eV": {"clean": 4.38, "with_it": 4.31}, "d_band_centre_of_the_bonded_atoms_when_clean_eV": 1.09, "largest_move_of_a_slab_atom_Å": 0.63, "wavenumbers_cm-1": "864i 276 303 419 455 580 679 925 1111 1225 1537 2987", "structure_Å": "C1 0.00 0.00 1.42; H2 0.15 -0.34 2.45; H3 -0.21 -1.58 0.98; N4 -1.05 0.77 1.05; Ti(s) -0.94 -0.78 -0.46; Si(s) 1.27 0.68 0.20; Ti(s) -1.87 2.04 -0.06"}}, "notes_on_the_results": {"doubts": ["HCN* moves an atom of the slab by 0.87 Å, so it doesn't simply lie on the face as that was cut."]}, "run_times": ["a search for a fragment's poses with the learned potential PET-MAD (76 atoms): 251 s on 16 vCPUs (Intel Xeon).", "a search for a step's saddles with the learned potential PET-MAD (76 atoms): 604 s on 16 vCPUs (Intel Xeon).", "rev-vdW-DF2 search for a saddle and its ends in our DFT code, with the learned potential PET-MAD choosing the steps (76 atoms): 615 s on 16 vCPUs (Intel Xeon).", "rev-vdW-DF2 relaxation of a slab in our DFT code (72 atoms): 31 s on 16 vCPUs (AMD EPYC).", "rev-vdW-DF2 single point on a slab in our DFT code, with a search for lower electronic states, 3 runs (72 to 76 atoms): 17 to 291 s each on 16 vCPUs (AMD EPYC, Intel Xeon).", "r²SCAN+rVV10 single point on a slab in our DFT code, with a search for lower electronic states, 2 runs (72 to 76 atoms): 97 s each on 16 vCPUs (AMD EPYC).", "optB88-vdW single point on a slab in our DFT code, with a search for lower electronic states, 2 runs (72 to 76 atoms): 39 to 41 s each on 16 vCPUs (AMD EPYC, Intel Xeon).", "RPBE single point on a slab in our DFT code, with a search for lower electronic states, 2 runs (72 to 76 atoms): 29 to 38 s each on 16 vCPUs (Intel Xeon).", "searches for saddles and their ends with a learned potential, and not DFT (76 atoms): 31 s on one shared H100.", "rev-vdW-DF2 force constants of an adsorbate by finite differences in our DFT code (76 atoms): 419 s on 16 vCPUs (Intel Xeon)."]}